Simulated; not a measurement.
{"formula": "Li3Pb", "space_group": "Fm-3m", "property": "phonon-limited electrical resistivity", "method": {"name": "Harmonic phonons and their coupling to the electrons by linear response in r²SCAN, without spin–orbit coupling, and then the Boltzmann equation, whose result our own script scales to the converged plasma energy", "program": "dft", "known_error": "In our tests it gave 0.35 to 1.6 times the measured resistivities of 37 compounds, and typically 0.85 times."}, "notes": ["The mesh of phonons stands for a supercell 14 Å wide. The electrons' smearing of 0.4 eV, with which the phonons were calculated, can hide a weak charge-density wave. For the sums over the Fermi surface, the phonons and their coupling were interpolated onto a much denser mesh.", "The wire is a square one along an edge of the cubic cell, whose walls scatter every electron diffusely. Wires in other directions may differ: in our two tests on cubic metals, they gave up to 7% more in NiAl, and about twice as much in ReO₃.", "Spin–orbit coupling is left out, which may matter with Pb.", "In our tests on 20 superconductors, λ in r²SCAN was typically 1.5 times the value inferred from experiment."], "caution": "Some of these results are doubtful; see the notes after them.", "structure": {"cell": {"a": 6.665}, "sites": [["Li", "4a", 0, 0, 0], ["Li", "8c", 0.25, 0.25, 0.25], ["Pb", "4b", 0.5, 0.5, 0.5]], "relaxed_in": "r²SCAN", "starting_structure": "a measured one from the Crystallography Open Database"}, "values": {"resistivity_300K_microohm_cm": 15, "resistivity_rise_300K_percent_per_K": 0.37, "resistivity_77K_microohm_cm": 2.6, "resistivity_of_8nm_wire_along_best_of_three_axes_300K_microohm_cm": 31, "current_weighted_mean_free_path_300K_nm": 9.0, "drude_lifetime_300K_fs": 9.2, "electronic_thermal_conductivity_by_wiedemann_franz_300K_W_per_m_K": 47, "plasma_energy_eV": 5.9, "root_mean_square_fermi_speed_1e6_m_per_s": 0.88, "states_of_both_spins_at_fermi_level_per_eV_per_atom": 0.31, "electron_phonon_coupling_lambda": 0.49, "transport_electron_phonon_coupling": 0.48, "phonon_energy_below_which_half_of_the_transport_coupling_lies_meV": 7.8, "phonon_energy_below_which_half_of_the_resistivity_at_77K_lies_meV": 6.2}, "ground_state": {"method": "r²SCAN", "program": "dft", "energy_above_hull_meV_per_atom": 1, "magnetic_order": "none"}, "notes_on_the_results": {"notes": ["In μΩ cm, the resistivity is 1207 times the transport coupling, λ_tr, over the square of the plasma energy in eV, times 0.94 for how fully 300 K excites the phonons, and times 0.98 for the rest: the current favours the states that scatter least, and the bands change within kT of the Fermi level. The rise with temperature and the value at 77 K are by Ziman's formula, which at 77 K lay 10 to 80% above the full Boltzmann equation in our tests.", "The mean free path isn't scaled to the converged plasma energy, and its convergence with the mesh for the Fermi surface wasn't checked. With an eighth of the points on the mesh for the Fermi surface, the resistivity comes out within 1%, and the wire's differs by under 1%. The full mesh's density of states is within 3% of the converged one. The phonons' own mesh wasn't refined. The phonons were calculated directly at none of the wavevectors that would double the primitive cell, so an instability there could be missed."]}, "run_times": {"this_property": ["r²SCAN single point (4 atoms, 5×5×5 k-mesh): 3 s on 4 vCPUs (AMD EPYC).", "r²SCAN relaxation, 2 runs (4 atoms, 2 steps): 4 s (8×8×8 k-mesh) and 6 s (14×14×14 k-mesh) on 4 vCPUs (AMD EPYC).", "r²SCAN DFPT electron–phonon coupling with its ground state, Boltzmann resistivity and Eliashberg equations (4 atoms, 9×9×9 k-mesh, 3×3×3 q-mesh, 26×26×26 fine k- and q-mesh): 3.5 min on 16 vCPUs (AMD EPYC).", "Together these used 57 vCPU-minutes."]}}